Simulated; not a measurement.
{"formula": "CsNbB2O6", "space_group": "Pmn2_1", "property": "point defect", "of": {"defect": "Ba on Cs's site"}, "method": {"name": "HSE06 supercell at one k-point, with the atoms held where r²SCAN left them after a search in PBEsol, and corrected for its size", "program": "VASP 6.6.1, with our DFT code for the band gap and the permittivities, and pydefect 0.10.1 for the correction"}, "notes": ["Charges from +1 to −1 were calculated, in a supercell of 80 atoms whose images lie 11.0 Å apart. There, at one mean-value k-point, away from Γ, VASP relaxed eleven defect structures with PBEsol, and then, with r²SCAN, the best at each charge that the defect held. A relaxation stops, often at its first step in the second functional, once it is predicted to gain under 4 meV more in the first or 8 meV in the second, and that gain is counted. One that runs out of steps may have up to 50 meV left. The size correction (after Kumagai and Oba) uses a static permittivity of 8.4 to 10.6 by axis.", "Only the nearest neighbours are listed, so longer bonds may be left out.", "In such a compound of Nb, HSE06's gap may be too wide as well as too narrow, and the levels' depths err with it.", "The remaining notes are on the crystal's structure and ground state.", "In a wide-gap oxide of Ti, V, Nb, Ta, Mo or W, the gap in r²SCAN is typically 0 to 15% below the measured edge of absorption, by our tests."], "caution": "Some of these results are doubtful; see the notes after them.", "structure": {"cell": {"a": 7.579, "b": 3.996, "c": 9.766}, "sites": [["Cs", "2a", 0, 0.0305, 0], ["Nb", "2a", 0, 0.3859, 0.3897], ["B", "4b", 0.1632, 0.5111, 0.678], ["O", "2a", 0, 0.5346, 0.7439], ["O", "2a", 0, 0.937, 0.3889], ["O", "4b", 0.1765, 0.4408, 0.5429], ["O", "4b", 0.191, 0.4346, 0.2551]], "relaxed_in": "r²SCAN", "starting_structure": "a measured one from the Crystallography Open Database"}, "values": {"host_band_gap_eV": 4.82, "stable_charges": [1, 0], "further_charges_may_be_stable": true, "transition_levels": [{"charges": "+1/0", "above_valence_band_eV": null, "below_conduction_band_eV": null}]}, "ground_state": {"method": "r²SCAN", "program": "our DFT code", "energy_above_hull_meV_per_atom": 0, "magnetic_order": "none"}, "notes_on_the_results": {"notes": ["VASP then ran HSE06 on two of the defect's structures and on the perfect cell, with the atoms held. Those are the states that were stable in r²SCAN or might become so, and the hybrid hasn't tested any other charge. The valence-band top is the perfect cell's highest level, moved by r²SCAN's step from its k-point to the true top, and the gap of 4.8 eV is HSE06's by our DFT code.", "As the Fermi level rises through the gap, the defect's charge goes from +1 to 0. (+1/0) isn't settled: at a charge of 0, the study in r²SCAN, with self-interaction taken out, traps its electron, and the hybrid binds it less than that study does, and by under 0.6 eV if at all, on a structure from that study. It isn't known whether the defect can turn negative.", "Counting from the valence-band top, the study from r²SCAN's energies, in the same gap, has (+1/0) at 3.93 eV. That study's energy at a charge of 0 isn't plain r²SCAN's, whose self-interaction tends to spread a carrier. The trapped electron's energy is taken from its orbital, as calculated in the same structure without that carrier.", "At a charge of +1, it has 10 O at 2.88 to 3.51 Å and 4 B at 3.35 to 3.58 Å, where Cs had 10 O at 3.12 to 3.74 Å and 4 B at 3.59 to 3.77 Å.", "With self-interaction taken out, the study in r²SCAN traps an electron 0.88 eV from the conduction-band bottom, at a charge of 0. Methods can differ by half an eV or more on such a carrier, even on one structure.", "At a charge of −1 the extra electrons spread widely from each of the search's usual starting structures that settled in PBEsol, whose conduction band lies too low. So four distorted starting structures were relaxed again at a k-point where that band lies 0.07 eV higher. None gave a settled structure with those electrons localised in the gap. A DX centre isn't ruled out.", "These further numbers aren't settled. A state at a charge of 0 isn't counted, since a carrier is bound less than in r²SCAN with its self-interaction taken out. If it is counted, then by HSE06's own states, at +1 and 0, (+1/0) lies 0.49 eV below the conduction-band bottom.", "No starting structure put a second electron into the first one's distortion, so a state with two may lie lower than any here, which would deepen its level or add one."], "on_the_method": {"known_error": "Twenty donors' levels were 0.13 eV from measured ones on average, but the eight deeper than 0.1 eV were 0.3 off and the worst 1.2."}}, "run_times": {"this_property": ["Our DFT code, r²SCAN single point (20 atoms, 36 k-points): 16 s on 4 vCPUs (Intel Xeon).", "Our DFT code, HSE06 single point with band energies (20 atoms, 20 k-points, bands at 4 k-points): 45 s on 16 vCPUs (AMD EPYC).", "Our DFT code, r²SCAN single point with band energies (20 atoms, 72 k-points, bands at 4 k-points): 23 s on 4 vCPUs (AMD EPYC).", "Our DFT code, r²SCAN DFPT Γ-point phonons, permittivity and Born charges with their ground state (20 atoms, 36 k-points, further k-points of its own for the field's response): 57 s on 16 vCPUs (AMD EPYC).", "pydefect, finite-size charge corrections, 22 runs: 2 to 5 s each on 4 vCPUs, summing to 66 s.", "Its runs, timed or not, include those on the perfect crystal, and the semilocal search for the defect's structures."]}}